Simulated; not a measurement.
{"formula": "Ti4NbPd3", "space_group": "P4/mmm", "property": "relaxed structure and formation energy", "method": {"name": "r²SCAN", "program": "dft", "known_error": "On alloys and other crystals with few anions or none in our tests, it missed measured formation enthalpies by 0.05 eV per atom and volumes by 1.5% on average. Its competing phases and elements may have used any of our builds. Put on one zero, their energies agreed within 0.13 meV per atom in nine of ten, but about one magnetic run in fifty ended in another state."}, "notes": ["A learned potential took the relaxation's first steps, and DFT finished it. No distortion of lower symmetry was looked for, except any that an order of spins or orbitals brings, so the crystal may be unstable against one.", "The hull is built from a list of measured and predicted phases of these elements, in the same method. Most of those were relaxed by a learned potential and then loosely by DFT, which in a few left the potential's cell as it was.", "In our tests the cohesive energies of 22 transition metals missed by 0.4 eV per atom on average, and a compound carries its elements' errors in proportion.", "The states at the Fermi level are averaged over about 0.1 eV.", "A label such as Ti1 counts that element's sites, in the structure's order.", "The formation energy is relative to ω-Ti (lower in r²SCAN than its usual form), bcc Nb and fcc Pd (ferromagnetic in r²SCAN, unlike the real metal; the moments lower that metal by about 10 meV per Pd atom).", "Our list of phases has no other structure of this formula, so none was compared.", "r²SCAN can give a metal moments that are too large, or that the real one lacks, and can choose the wrong order."], "values": {"formation_energy_eV_per_atom": -0.399, "energy_above_hull_meV_per_atom": 50, "cohesive_energy_eV_per_atom": 5.08, "band_gap_eV": 0.0, "states_at_fermi_level_per_eV_per_atom": 0.79, "unenhanced_sommerfeld_coefficient_mJ_per_K2_per_mol_of_atoms": 1.87, "density_g_per_cm3": 7.78, "volume_Å3_per_atom": 16.11, "magnetic_order": "antiferromagnetic", "kind_of_order_is_decided_in_this_method": true, "net_moment_μB_per_formula_unit": 0.0, "dimensions_of_bonding": 3, "is_polar": false, "nearest_neighbours_Å": {"Ti–Pd": 2.72, "Ti–Nb": 2.79}, "neighbours": {"Ti1": "4 Nb at 2.79 Å, 4 Pd at 2.82 Å and 6 Ti (1 at 3.02, 1 at 3.09 and 4 at 3.28 Å)", "Ti2": "8 Pd at 2.72 Å and 6 Ti (1 at 2.87, 1 at 3.02 and 4 at 3.28 Å)", "Nb": "8 Ti at 2.79 Å, 2 Pd at 3.14 Å and 4 Nb at 3.28 Å", "Pd1": "8 Ti at 2.72 Å and 2 Pd at 2.85 Å", "Pd2": "8 Ti (4 at 2.72 and 4 at 2.82 Å), 1 Pd at 2.85 Å and 1 Nb at 3.14 Å"}, "lowest_mixture_of_other_formulas": [{"formula": "Ti2Pd", "space_group": "I4/mmm", "share_of_atoms": 0.575, "formation_energy_eV_per_atom": -0.453, "structure_is_from": "the Materials Project"}, {"formula": "Ti2Pd3", "space_group": "Cmcm", "share_of_atoms": 0.292, "formation_energy_eV_per_atom": -0.616, "structure_is_from": "the Materials Project"}, {"formula": "Nb15Pd", "space_group": "Pm-3m", "share_of_atoms": 0.133, "formation_energy_eV_per_atom": -0.062, "structure_is_from": "our own calculations"}], "energy_above_that_mixture_meV_per_atom": 50}, "structure": {"cell": {"a": 3.277, "c": 11.998}, "sites": [["Ti", "2g", 0, 0, 0.1288], ["Ti", "2g", 0, 0, 0.3806], ["Nb", "1c", 0.5, 0.5, 0], ["Pd", "1d", 0.5, 0.5, 0.5], ["Pd", "2h", 0.5, 0.5, 0.2621]], "relaxed_in": "r²SCAN", "before_relaxation": {"source": "a calculated one from the Alexandria database", "space_group": "P4/mmm", "cell": {"a": 3.284, "c": 12.068}, "sites": [["Ti", "2g", 0, 0, 0.1275], ["Ti", "2g", 0, 0, 0.3801], ["Nb", "1c", 0.5, 0.5, 0], ["Pd", "1d", 0.5, 0.5, 0.5], ["Pd", "2h", 0.5, 0.5, 0.2606]]}}, "run_times": {"relaxation_and_ground_state": ["The learned potential PET-MAD, first guess at the structure, which DFT may not use (8 atoms): 7 s on 4 vCPUs (AMD EPYC).", "r²SCAN single point, 11 runs: from 7 s (8 atoms, 64 k-points, spin-polarised) to 42 s (16 atoms, 128 k-points, spin-polarised, light settings) on 4 vCPUs (AMD EPYC), summing to 4.7 min.", "r²SCAN single point, 6 runs (spin-polarised): from 12 s (16 atoms, 128 k-points, light settings) to 45 s (32 atoms, 108 k-points, light settings) on 16 vCPUs (AMD EPYC), summing to 2.1 min.", "r²SCAN relaxation, 3 runs (spin-polarised): from 16 s (8 atoms, 288 k-points, 7 steps) to 21 s (16 atoms, 144 k-points, 4 steps) on 16 vCPUs (AMD EPYC), summing to 54 s.", "r²SCAN single point, 2 runs (spin-polarised, light settings): 86 s (16 atoms, 128 k-points) and 1.7 min (8 atoms, 256 k-points) on 4 vCPUs (AMD EPYC).", "r²SCAN single point with band energies (16 atoms, 324 k-points, bands at 87 k-points, spin-polarised): 33 s on 16 vCPUs (AMD EPYC).", "Together these used 89 vCPU-minutes."]}}